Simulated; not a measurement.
{"formula": "SiO2", "space_group": "Cmc2_1", "property": "Bader charges", "method": {"name": "r²SCAN, with Bader's analysis of the density", "program": "our DFT code", "known_error": "In our tests on over 100 crystals, our DFT code's and VASP's mean charges of an element differed by 0.01 e in the median, and by about 0.3 e at most, in perchlorates, where our DFT code's match a calculation with all the electrons."}, "notes": ["A Bader charge is not an oxidation state: in a salt it's usually smaller, and in an alloy it also counts how the atoms share the space.", "Our own script averages the atoms' charges, and gives any maximum of the density on a bond between two like atoms of a non-metal or metalloid to those atoms.", "The remaining notes are on the crystal's structure and ground state.", "The gap in r²SCAN is typically 20 to 30% too narrow, by our tests."], "caution": "The crystal's structure or ground state is in some doubt; see the notes after the results.", "structure": {"cell": {"a": 14.031, "b": 17.374, "c": 5.054}, "sites": [["Si", "4a", 0, 0.1218, 0], ["Si", "4a", 0, 0.2262, 0.5], ["Si", "8b", 0.2043, 0.0487, 0.0664], ["Si", "8b", 0.2061, 0.2887, 0.5673], ["O", "4a", 0, 0.1535, 0.6996], ["O", "4a", 0, 0.1945, 0.1996], ["O", "8b", 0.0925, 0.279, 0.5477], ["O", "8b", 0.0924, 0.0692, 0.0478], ["O", "8b", 0.2288, 0.0193, 0.3607], ["O", "8b", 0.2322, 0.3767, 0.4992], ["O", "8b", 0.2414, 0.2688, 0.8633]], "relaxed_in": "r²SCAN", "starting_structure": "a calculated one from the Materials Project"}, "values": {"mean_charges_e": {"Si": 3.37, "O": -1.68}, "mean_basin_volumes_Å3": {"Si": 2.7, "O": 18.8}}, "ground_state": {"method": "r²SCAN", "program": "our DFT code", "energy_above_hull_meV_per_atom": 13, "magnetic_order": "none"}, "notes_on_the_results": {"notes": ["The basins leave out 22% of the cell, where the density is under 0.001 electrons per bohr³.", "The remaining notes are on the crystal's structure and ground state.", "The crystal lies 13 meV per atom above another structure of this formula, a measured one (COD 9005017) in space group P3_221."]}, "run_times": {"this_property": ["Our DFT code, r²SCAN single point with Bader charges (36 atoms, 72 k-points): 21 s on 16 vCPUs (AMD EPYC)."]}}